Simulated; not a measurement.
{"material": "amorphous Si₇₈Y₂₂ oxynitride with 78% N", "family": "silicate glasses and oxynitrides", "design": {"base": "Si", "second": "Y", "second_percent": 22, "third": null, "third_percent": 0, "fourth": null, "fourth_percent": 0, "nitrogen": 78}, "nominal_atomic_percent": {"N": 44.95, "O": 12.68, "Si": 33.05, "Y": 9.32}, "method": "One cell of this glass, which learned potentials quenched from the melt and DFT then relaxed. One cell's values scatter about the glass's. Springs kept the hot anions from pairing. So fast a quench leaves more disorder than a real glass has, and the composition may really crystallise or unmix. VASP then calculated the cells in r²SCAN+rVV10 at one k-point, without spin. A cell counts as relaxed if no force is over 0.15 eV/Å. A learned potential proposes how the ions follow a strain or a field, and directions in which it slides are pinned. That can leave one cell's modulus a fifth too high. The moduli are Voigt's averages, an upper bound. Neighbours are counted within 1.32 times the cation's usual distance to its three nearest anions, and their means are over the cations. The mean bond length averages each kind of bond's median. The formation energy is from the elements' crystals and molecules, whose runs had their own cutoff and k-meshes, with no correction. The electrons' responses are plain r²SCAN's. The spectrum is of independent electrons on a finer mesh, with the empty bands raised by HSE06's shift. Tauc's line is fitted where α is 30,000 to 200,000 per cm, and no gap is given where it ends well below the cells' lowest transitions. The index is at 633 nm, from ε∞ in a finite field, with that spectrum's dispersion.", "check_against_measurements": {"summary": "Against measurements on dense films and bulk glasses of oxides and oxynitrides, this method's mean error, and its root-mean-square error in a change, were: density 1% low and 5% (45 cases); Young's modulus 18% low and 21% (29 cases); index 1% high and 3% (34 cases); dielectric constant κ 3% low and 37% (76 cases); Tauc gap 13% low and 23% (31 cases, and 1 with no value). Over amorphous materials of all sorts, they were 1% high and 2% for 50 bond lengths, and 1% high and 13% for 53 coordination numbers. No formation energy or thermal conductivity was compared.", "properties": {"density": {"bar": "met", "least_change_taken_as_resolved": "12%"}, "Young's modulus": {"bar": "missed, with an error in a change of 21% (23% among films), against a bar of 11% and 64% for predicting no change", "least_change_taken_as_resolved": "26%"}, "refractive index": {"bar": "missed, with an error in a change of 4.1% among films, against a bar of 3.5% and 19% for predicting no change", "least_change_taken_as_resolved": "7%"}, "dielectric constant κ": {"bar": "missed, with an error in a change of 37% (45% among films), against a bar of 15% and 90% for predicting no change", "least_change_taken_as_resolved": "45%"}, "Tauc gap": {"bar": "missed, with an error in a change of 23%, against a bar of 9% and 39% for predicting no change", "least_change_taken_as_resolved": "26%"}, "mean bond length": {"bar": "missed, with an error in a change of 2.7% among films, against a bar of 2% and 22% for predicting no change", "least_change_taken_as_resolved": "4%"}, "mean coordination number": {"bar": "missed, with an error in a change of 13% (15% among films), against a bar of 10% and 69% for predicting no change", "least_change_taken_as_resolved": "17%"}}}, "atoms_in_the_cell": {"N": 45, "O": 12, "Si": 33, "Y": 9}, "density_g_per_cm3": 3.578, "youngs_modulus_gpa": 179.214, "mean_coordination": 4.429, "mean_bond_length_angstrom": 1.939, "formation_energy_ev_per_atom": -1.674, "bulk_modulus_gpa": 127.736, "shear_modulus_gpa": 70.77, "failures": [], "structure_from_the_learned_potential": {"cubic_cell_side_angstrom": 10.569, "positions_angstrom": {"N": [[1.809, 2.406, 8.933], [9.67, 3.424, 9.107], [3.722, 3.496, 6.968], [1.102, 4.795, 2.418], [4.011, 1.357, 9.068], [4.44, 9.524, 7.551], [6.057, 5.535, 5.215], [2.072, 8.761, 6.234], [2.592, 7.411, 10.5], [4.065, 7.71, 4.398], [2.962, 0.871, 5.978], [9.171, 5.781, 7.964], [9.563, 5.364, 4.654], [4.188, 2.277, 4.327], [1.98, 0.509, 0.556], [6.195, 10.349, 9.599], [5.724, 5.666, 8.09], [1.443, 4.701, 7.916], [5.129, 7.718, 9.827], [8.898, 0.184, 10.372], [6.836, 1.121, 1.47], [4.145, 4.092, 9.736], [7.212, 8.694, 0.817], [0.347, 5.862, 10.192], [3.717, 5.078, 3.682], [1.088, 7.353, 8.266], [10.132, 3.337, 6.692], [10.041, 9.567, 7.77], [8.299, 1.156, 7.337], [6.976, 9.227, 3.438], [1.456, 6.729, 4.329], [7.386, 3.748, 6.898], [1.523, 1.071, 3.356], [4.673, 8.574, 1.829], [6.697, 5.468, 0.169], [10.338, 8.492, 10.466], [7.965, 8.284, 8.949], [6.217, 6.543, 2.769], [8.392, 9.473, 5.627], [9.642, 8.037, 3.368], [5.706, 3.829, 2.334], [5.596, 1.429, 6.867], [1.627, 4.168, 5.132], [3.203, 2.794, 1.815], [10.037, 2.857, 3.914]], "O": [[3.107, 6.179, 6.362], [2.106, 8.819, 2.733], [6.587, 3.141, 9.655], [8.923, 4.093, 1.82], [3.994, 10.38, 3.646], [10.245, 7.554, 6.02], [4.234, 5.958, 1.169], [0.366, 2.493, 1.367], [10.488, 0.655, 5.632], [2.024, 10.267, 8.377], [7.213, 2.208, 4.827], [9.466, 0.129, 3.303]], "Si": [[1.987, 5.2, 3.772], [5.78, 5.375, 1.559], [6.143, 4.893, 6.725], [3.465, 2.983, 8.645], [2.978, 0.969, 4.265], [8.59, 9.232, 3.981], [5.003, 6.254, 4.074], [1.012, 7.464, 10.009], [2.331, 0.835, 9.516], [8.901, 4.077, 7.689], [7.343, 10.463, 0.44], [6.354, 8.252, 2.24], [3.631, 8.837, 3.115], [5.825, 4.646, 9.5], [2.628, 7.429, 5.292], [7.201, 2.021, 6.507], [2.458, 4.638, 6.54], [2.942, 10.058, 6.983], [10.474, 3.988, 5.183], [0.501, 3.198, 8.181], [6.496, 8.625, 9.775], [9.223, 0.03, 6.593], [1.854, 1.742, 1.704], [10.403, 3.705, 2.399], [0.261, 5.826, 8.462], [4.177, 3.509, 3.066], [0.566, 8.441, 7.09], [10.305, 6.909, 4.441], [4.209, 2.093, 6.082], [9.335, 9.413, 9.382], [4.125, 7.546, 0.571], [10.479, 1.192, 4.115], [5.22, 0.308, 8.274]], "Y": [[5.104, 2.147, 0.452], [0.343, 9.545, 1.825], [8.545, 2.476, 0.125], [8.702, 6.547, 10.488], [6.222, 0.723, 3.577], [8.077, 7.563, 6.852], [3.727, 7.412, 8.254], [7.68, 4.22, 3.861], [2.305, 4.899, 0.454]]}}, "structure_relaxed_by_dft": {"cubic_cell_side_angstrom": 10.576, "positions_angstrom": {"N": [[1.8, 2.389, 8.931], [9.665, 3.431, 9.117], [3.695, 3.486, 6.974], [1.122, 4.785, 2.419], [4.003, 1.351, 9.057], [4.463, 9.532, 7.555], [6.062, 5.541, 5.215], [2.082, 8.76, 6.244], [2.586, 7.411, 10.521], [4.071, 7.713, 4.403], [2.966, 0.86, 5.979], [9.172, 5.789, 7.976], [9.57, 5.375, 4.662], [4.186, 2.28, 4.334], [1.984, 0.496, 0.547], [6.194, 10.38, 9.624], [5.702, 5.663, 8.102], [1.441, 4.697, 7.936], [5.123, 7.745, 9.824], [8.905, 0.199, 10.385], [6.843, 1.116, 1.505], [4.147, 4.076, 9.744], [7.215, 8.702, 0.807], [0.337, 5.88, 10.208], [3.725, 5.077, 3.672], [1.081, 7.359, 8.276], [10.133, 3.35, 6.705], [10.053, 9.589, 7.771], [8.309, 1.164, 7.342], [6.986, 9.227, 3.432], [1.46, 6.732, 4.331], [7.382, 3.761, 6.918], [1.521, 1.059, 3.353], [4.681, 8.571, 1.828], [6.7, 5.46, 0.158], [10.346, 8.521, 10.464], [7.96, 8.317, 8.936], [6.225, 6.541, 2.767], [8.383, 9.508, 5.621], [9.66, 8.053, 3.38], [5.714, 3.823, 2.328], [5.602, 1.44, 6.873], [1.62, 4.179, 5.139], [3.215, 2.773, 1.816], [10.045, 2.862, 3.913]], "O": [[3.101, 6.173, 6.371], [2.111, 8.816, 2.731], [6.582, 3.123, 9.66], [8.943, 4.107, 1.825], [4.002, 10.381, 3.646], [10.256, 7.578, 6.023], [4.25, 5.959, 1.148], [0.376, 2.485, 1.37], [10.5, 0.663, 5.633], [2.043, 10.249, 8.385], [7.219, 2.226, 4.84], [9.471, 0.135, 3.302]], "Si": [[1.995, 5.202, 3.777], [5.79, 5.368, 1.555], [6.15, 4.913, 6.732], [3.456, 2.983, 8.649], [2.981, 0.963, 4.268], [8.598, 9.247, 3.98], [5.004, 6.253, 4.071], [1.006, 7.478, 10.02], [2.333, 0.825, 9.515], [8.897, 4.085, 7.698], [7.357, 10.477, 0.46], [6.365, 8.252, 2.238], [3.641, 8.835, 3.117], [5.819, 4.632, 9.506], [2.632, 7.429, 5.294], [7.206, 2.037, 6.522], [2.445, 4.633, 6.552], [2.958, 10.055, 6.987], [10.477, 3.991, 5.193], [0.492, 3.192, 8.194], [6.49, 8.65, 9.772], [9.233, 0.042, 6.59], [1.864, 1.727, 1.699], [10.426, 3.704, 2.398], [0.257, 5.826, 8.479], [4.187, 3.505, 3.061], [0.573, 8.456, 7.101], [10.322, 6.916, 4.448], [4.204, 2.091, 6.09], [9.338, 9.442, 9.382], [4.128, 7.552, 0.566], [10.491, 1.199, 4.113], [5.236, 0.32, 8.273]], "Y": [[5.108, 2.102, 0.449], [0.345, 9.541, 1.836], [8.553, 2.495, 0.137], [8.684, 6.564, 10.472], [6.239, 0.715, 3.616], [8.096, 7.58, 6.847], [3.717, 7.412, 8.259], [7.694, 4.228, 3.853], [2.319, 4.926, 0.453]]}}, "run_times": ["melt and quench on the learned potential PET-MAD-S 1.6 (with VASP's single points, to correct its pressure), 6 runs (97 to 99 atoms): 2,909 to 5,270 s each on 4 vCPUs (AMD EPYC, Intel Xeon).", "r²SCAN+rVV10 relaxation in VASP, 6 runs (97 to 99 atoms): 177 to 574 s each on 16 vCPUs (AMD EPYC, Intel Xeon).", "r²SCAN response to a field in VASP, 4 runs (97 to 99 atoms): 1,291 to 1,931 s each on 16 vCPUs (AMD EPYC).", "r²SCAN+rVV10 force constants in VASP, 4 runs (97 to 99 atoms): 329 to 759 s each on 16 vCPUs (AMD EPYC, Intel Xeon).", "r²SCAN+rVV10 elastic constants in VASP, 6 runs (97 to 99 atoms): 440 to 1,134 s each on 16 vCPUs (AMD EPYC, Intel Xeon).", "HSE06 levels in VASP, 4 runs (97 to 99 atoms): 159 to 210 s each on 16 vCPUs (AMD EPYC, Intel Xeon).", "r²SCAN optical spectrum in VASP, 4 runs (97 to 99 atoms): 398 to 796 s each on 16 vCPUs (AMD EPYC)."]}